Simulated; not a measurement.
{"step": "Ni(CH2CHCH2)2* → Ni(CH2CHCH2)(CH2CHCH)* + H*", "covered_by": "N(CH3)2*, 3 in the cell, or 2.6 a nm²", "face": "NiSi(111)", "about": "Part of a network of reactions for the thermal atomic layer deposition of NiSi on itself. The slab was cut from the crystal at rev-vdW-DF2's lattice (a = 5.156, b = 3.364, c = 5.600 Å), and is 8.2 Å thick, with its lowest 57% of atoms held and Ni and Si outermost. In rev-vdW-DF2 it had the lowest surface energy, by only 1 to 3%, of 39 endings of 9 low-index faces that aren't polar, each in its smallest cell, at chemical potentials midway between those of the film's equilibria with its two neighbouring solids. In rev-vdW-DF2's tests of this slab with Cl, CO and an adatom, a finer k-mesh than the energies' moved an energy of adsorption by up to 0.01 eV (0.8%), a wider cell (where the site was the same) by 0.009 eV (0.7%), and more held layers by 0.03 eV (2.3%), where the percentages are of those energies' mean size.", "method": "Plane-wave PAW DFT in our DFT code. rev-vdW-DF2 made the structures and vibrations, from starts that learned potentials proposed, and r²SCAN+rVV10, optB88-vdW and RPBE are single points on those structures. optB88-vdW is close kin to rev-vdW-DF2, so their agreement shows little. RPBE has no dispersion, so it binds large fragments too weakly, to the slab and to each other. A star marks what is adsorbed. Energies are electronic, with no zero-point energy unless they say so. PET-MAD ran with D3 dispersion. The slab is Ni42Si48, with its lowest 51 atoms held, in a cell of 1.16 nm² by 25 Å, with a dipole correction. Its k-mesh is 2×2 shifted for structures and 3×3 shifted for energies, which are extrapolated from a Gaussian smearing of 0.2 eV. Each energy had a search for lower electronic states. rev-vdW-DF2's also tested for a magnet, and the other methods have spin only where it found one. In a bond or a structure the slab's atoms are marked (s) and the layer's (l), and z is from the slab's highest atom under the layer alone. Atoms count as bonded within 1.22 times the sum of their covalent radii plus 0.1 Å, and hollows of different stacking aren't told apart. Wavenumbers are with the slab held still, so by the reduced mass the stretch of a bond to one of its atoms is too low, by up to about half where that atom is much the lighter. The layer is held still too, so the stretch of a heavy atom's bond to one of its light atoms can be several times too low. The layer's copies are spectators, and whatever the equation names is added to them. Every structure has that same count, which stay whole on the slab but are arranged anew, and its energy is taken against the layer alone, as its own search arranged it, which needn't be the lowest way. What is added can squeeze the spectators into the rest of a small cell, which can cost more than on a wide face at this coverage. Only a metal atom that is added, bare or in a complex, may bond to spectators, and not if one of its ligands is their like. Any other bond to one counts as another species, and so as another step. Whether such a layer would form, or last at a process's temperature, isn't tested here. Each reactant and product is at its lowest found, in a cell of its own with the whole layer. But Ni(CH2CHCH2)2* was sought by landing the free molecule, so a lower form may lie behind a barrier. A path may pass through such a form, and the values still count from the given one.", "the_layer_alone_in_rev-vdW-DF2": {"copies_by_their_bonds": {"N to 1 Si": 3}}, "search": "The learned potential PET-MAD began 18 scans and 40 guesses with the bonds half made, tried tops in 64 further arrangements of the spectators, and refined the lowest. DFT tried 3 of its lowest paths, and a lower one may exist. Moves between sites, of the spectators too, are taken to be faster than the step.", "known_errors": ["Against 15 barriers of small molecules on Ru, Rh, Ir and NiAl, derived from measurements (three are those of functionals that match molecular beams, one of them RPBE), the mean absolute error was 0.41 eV (46% of the mean size) in rev-vdW-DF2, 0.50 (55%) in r²SCAN+rVV10, 0.35 (39%) in optB88-vdW and 0.16 (18%) in RPBE. On average rev-vdW-DF2 put the 7 from the gas 0.56 eV (77%) too low, the 5 splittings on the surface 0.29 eV (31%) too low and the 3 recombinations 0.28 eV (22%) too high. In rev-vdW-DF2, 29 differences between them of over 0.2 eV (0.87 on average) were 58% off, and 86% had the right sign. So rev-vdW-DF2 missed our pass mark (0.2 eV and 25%, with differences under 50% off and 85% right in sign). RPBE met it. Trends between faces are barely tested. No measured case had a halogen, a precursor or a large ligand, or was on Mo or a silicide.", "In all 26 whole reactions that were checked against tabulated enthalpies (of metal halides, carbonyls and RuO₄), all four methods put the way from the gaseous precursor to the film too far uphill, by a mean 1.6 to 1.9 eV a molecule (47% to 57% of the mean size). Their spread doesn't show this error, and how it's shared among the steps is unknown.", "That check is of clean faces. Among spectators only two values were checked, water's binding among O on Ru and CO's barrier to burning among O on Rh (with 0.44 of a layer, against the measured 0.5), and the mean absolute error was 0.18 eV (20% of the mean size) in rev-vdW-DF2, 0.33 (37%) in r²SCAN+rVV10, 0.18 (21%) in optB88-vdW and 0.27 (30%) in RPBE. These are too few for a pass.", "A lower arrangement may exist. A fragment that is no step's reactant has seldom had such a start.", "Of 161 random states and tops on covered faces, a search twice as long from another seed found one lower by over 0.1 eV for 29 (18%), by 1.12 eV at most, and only a higher one for 25. It found one for 1 of the 2 that had none.", "In 14 random cases with no spin in the narrower cells, VASP's r²SCAN+rVV10 gave the saddles' heights over their two ends within 0.008 eV of this program's on average (1.0% of their mean size), and 0.04 eV at worst."], "outcome": "The top is a saddle that was converged on DFT's forces, with a negative curvature along its mode. DFT relaxations from its two sides gave the structures before and after it. Those could stop at 0.05 eV/Å, so either may be a shelf and no true minimum.", "top_above_the_reactants_eV": {"covered": {"rev-vdW-DF2": 0.78, "r²SCAN+rVV10": 0.72, "optB88-vdW": 0.84, "RPBE": 0.89, "range": "0.17 eV, 21% of their mean size (0.12 eV without RPBE)"}, "clean": {"rev-vdW-DF2": 1.21, "r²SCAN+rVV10": 1.24, "optB88-vdW": 1.21, "RPBE": 1.26}}, "top_above_the_free_molecule_eV": {"covered": {"rev-vdW-DF2": -0.83, "r²SCAN+rVV10": -1.14, "optB88-vdW": -0.84, "RPBE": 1.64, "range": "2.78 eV, 250% of their mean size (0.31 eV without RPBE)", "signs": "differ, but only by RPBE's"}, "clean": {"rev-vdW-DF2": -1.99, "r²SCAN+rVV10": -2.32, "optB88-vdW": -2.04, "RPBE": -0.53}}, "rise_of_the_top_from_the_clean_face_eV": {"rev-vdW-DF2": 1.16, "r²SCAN+rVV10": 1.18, "optB88-vdW": 1.2, "RPBE": 2.17, "range": "1.01 eV, 71% of their mean size (0.04 eV without RPBE)", "signs": "agree"}, "rates": {"about": "By transition-state theory, at kT/h over the highest in free energy of the top and the two sides, with no tunnelling, diffusion or count of equivalent paths. Where two fragments meet, a constant is per site, and is to be multiplied by both coverages. The adsorbate's atoms vibrate harmonically on a rigid slab, with imaginary modes and those under 50 cm⁻¹ raised to that, which understates the entropy of what is loosely bound. They leave out the layer's own vibrations and the entropy of its arrangements. The products apart have no energy here, so no rise to them is counted.", "°C": [200, 300, 400], "forward": {"rev-vdW-DF2_zero_point_change_to_the_top_eV": -0.18, "rev-vdW-DF2_prefactor_over_the_top_at_300_°C_per_s": "9.6e+11", "log10_rate_constant_per_s": {"rev-vdW-DF2": [5.6, 6.7, 7.5], "r²SCAN+rVV10": [6.3, 7.3, 8.0], "optB88-vdW": [5.0, 6.2, 7.1], "RPBE": [4.4, 5.7, 6.7], "range": [1.9, 1.6, 1.3], "range_without_RPBE": [1.3, 1.1, 0.9]}}, "from_the_gas": {"about": "Of an ideal gas that is trapped at every collision, and then either leaves or takes this step, on 15 sites a nm². It assumes a free way to where the path begins, which may be a ready hole in the layer, so the real chance may be orders of magnitude lower.", "collisions_per_site_and_s_at_10_Pa": [6800.0, 6200.0, 5700.0], "log10_chance_per_collision_if_the_way_in_is_free": {"rev-vdW-DF2": [0.0, 0.0, -0.1], "r²SCAN+rVV10": [0.0, 0.0, 0.0], "optB88-vdW": [0.0, 0.0, -0.1], "RPBE": [-22.8, -19.8, -17.8], "range": [22.8, 19.8, 17.8], "range_without_RPBE": [0.0, 0.0, 0.1]}}}, "in_rev-vdW-DF2": {"apart": {"Ni(CH2CHCH2)2*": "Ni to 1 Ni and 3 Si; C to 1 Ni; C to 1 Si"}, "along_the_path": {"before": {"eV_against_the_top_on_the_structures_mesh": -0.81, "parting_C2–H4_Å": 1.09, "bonded": "Ni to 1 Ni and 3 Si; C to 1 Si (×2)"}, "top": {"eV_against_the_top_on_the_structures_mesh": 0.0, "parting_C2–H4_Å": 1.45, "bonded": "Ni to 1 Ni and 3 Si; C to 1 Si (×3); H to 1 Si"}, "after": {"eV_against_the_top_on_the_structures_mesh": -0.6, "parting_C2–H4_Å": 2.4, "bonded": "Ni to 1 Ni and 3 Si; C to 1 Si (×3); H to 1 Si"}}, "at_the_top": {"bonds_to_the_slab_Å": {"Ni1–Si(s)": [2.27, 2.33, 2.6], "Ni1–Ni(s)": [2.77], "C2–Si(s)": [1.98], "H4–Si(s)": [1.74], "C7–Si(s)": [1.94], "C15–Si(s)": [1.95]}, "own_bonds_Å": {"Ni1–C2": 2.17, "Ni1–C5": 2.17, "C2–C5": 1.41, "C5–C7": 1.49, "Ni1–C10": 2.07, "Ni1–C13": 2.21, "C10–C13": 1.39, "C13–C15": 1.48}, "bader_charge_e": -2.0, "bader_charges_e": {"Ni1": 0.09, "C2": -0.63, "C5": -0.08, "C7": -0.6, "C10": -0.12, "C13": -0.08, "C15": -0.59}, "work_function_eV": {"the_layer_alone": 3.89, "with_it": 3.53}, "wavenumbers_cm-1": "1204i 98 135 150 194 205 216 225 238 262 305 324 389 418 446 484 524 535 651 710 715 775 867 880 917 922 930 937 1016 1060 1062 1096 1102 1174 1198 1234 1257 1351 1365 1389 1401 1497 2664 2947 2958 2972 2992 3004 3020 3060 3111", "to_the_nearest_spectators_Å": ["H4–H(l) 2.12", "H9–H(l) 2.18", "H17–H(l) 2.24"], "structure_Å": "Ni1 0.00 0.00 0.90; C2 -0.46 -2.01 1.57; H3 -1.36 -2.08 2.20; H4 -0.07 -3.26 0.94; C5 0.69 -1.55 2.24; H6 0.58 -1.35 3.31; C7 2.09 -1.71 1.75; H8 2.42 -2.79 1.76; H9 2.82 -1.19 2.40; C10 -0.20 1.28 2.51; H11 -0.56 0.61 3.29; H12 -0.85 2.13 2.26; C13 1.16 1.35 2.21; H14 1.85 0.66 2.70; C15 1.78 2.53 1.56; H16 1.06 3.36 1.56; H17 2.66 2.86 2.13; Ni(s) 1.33 0.63 -1.45; Si(s) -0.73 1.50 -0.64; Si(s) -1.02 -1.71 -0.31; Si(s) 2.23 -0.96 -0.04; Si(s) 0.68 -4.05 -0.41; Si(s) 2.45 2.29 -0.25; H(l) 0.59 -5.01 1.93; H(l) 4.94 -0.81 2.75; H(l) 2.26 4.82 3.13"}}, "notes": ["Ni(CH2CHCH2)2* is bound differently on the clean face (Ni to 2 Ni and 1 Si; C to 1 Si (×2)), so the two faces' values are of unlike states.", "The two faces' tops are bound in unlike ways, so their difference includes a change of path.", "In RPBE the reactant lies above the free molecule at this structure, so barriers and rates from that state mean little there."], "doubts": ["The barrier to getting through the layer from the gas has no estimate here, and may be what limits this step."], "run_times": ["a search for a fragment's layers with the learned potential PET-MAD (162 atoms): 6,460 s on 16 vCPUs (AMD EPYC).", "anneals by molecular dynamics, and relaxations with a learned potential, and not DFT (117 atoms): 95 s on one shared H100.", "relaxations with a learned potential, and not DFT (117 atoms): 3 s on one shared H100.", "rev-vdW-DF2 relaxation of a slab in our DFT code, 5 runs (117 atoms): 111 to 395 s each on 16 vCPUs (AMD EPYC).", "rev-vdW-DF2 single point on a slab in our DFT code, with a search for lower electronic states, 3 runs (117 to 134 atoms): 65 to 400 s each on 16 vCPUs (AMD EPYC, Intel Xeon).", "a search for a fragment's poses with the learned potential PET-MAD (107 atoms): 1,981 s on 16 vCPUs (AMD EPYC).", "a search for a step's saddles with the learned potential PET-MAD, 2 runs (107 to 134 atoms): 1,349 to 2,116 s each on 16 vCPUs (AMD EPYC, Intel Xeon).", "a search for a fragment's poses among spectators with the learned potential PET-MAD (134 atoms): 1,739 s on 16 vCPUs (Intel Xeon).", "rev-vdW-DF2 search for a saddle and its ends in our DFT code, with the learned potential PET-MAD choosing the steps (134 atoms): 2,083 s on 16 vCPUs (Intel Xeon).", "r²SCAN+rVV10 single point on a slab in our DFT code, with a search for lower electronic states, 2 runs (117 to 134 atoms): 180 to 270 s each on 16 vCPUs (AMD EPYC, Intel Xeon).", "optB88-vdW single point on a slab in our DFT code, with a search for lower electronic states, 2 runs (117 to 134 atoms): 57 to 64 s each on 16 vCPUs (AMD EPYC).", "RPBE single point on a slab in our DFT code, with a search for lower electronic states, 2 runs (117 to 134 atoms): 41 to 49 s each on 16 vCPUs (AMD EPYC).", "rev-vdW-DF2 force constants of an adsorbate by finite differences in our DFT code, 3 runs (134 atoms): 514 to 636 s each on 16 vCPUs (AMD EPYC)."]}